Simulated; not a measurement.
{"formula": "MgCdO2", "space_group": "R3m", "property": "relaxed structure and formation energy", "method": {"name": "r²SCAN", "program": "dft", "known_error": "On oxides and halides in our tests, it missed measured formation enthalpies by 0.07 eV per atom and volumes by 1% on average. Its competing phases and elements may have used any of our builds. Put on one zero, their energies agreed within 0.13 meV per atom in nine of ten, but about one magnetic run in fifty ended in another state."}, "notes": ["A learned potential took the relaxation's first steps, and DFT finished it. No distortion of lower symmetry was looked for, except any that an order of spins or orbitals brings, so the crystal may be unstable against one.", "The hull is built from a list of measured and predicted phases of these elements, in the same method. Most of those were relaxed by a learned potential and then loosely by DFT, which in a few left the potential's cell as it was.", "A label such as O1 counts that element's sites, in the structure's order.", "The formation energy is relative to hcp Mg, hcp Cd and O₂ molecules.", "The gap of an oxide of Zn, Cd, In or tetravalent Sn in r²SCAN is often half the real one."], "values": {"formation_energy_eV_per_atom": -1.961, "energy_above_hull_meV_per_atom": 153, "cohesive_energy_eV_per_atom": 4.08, "band_gap_eV": 1.22, "gap_is_direct": true, "least_direct_gap_eV": 1.22, "density_g_per_cm3": 5.02, "volume_Å3_per_atom": 13.95, "magnetic_order": "none", "dimensions_of_bonding": 3, "is_polar": true, "nearest_neighbours_Å": {"Mg–O": 1.94, "Cd–O": 2.17}, "neighbours": {"Mg": "4 O (1 at 1.94 and 3 at 2.03 Å) [MgO₄ tetrahedron]", "Cd": "4 O (3 at 2.17 and 1 at 2.19 Å) [CdO₄ tetrahedron, angles 102 to 116°]", "O1": "3 Mg at 2.03 Å and 1 Cd at 2.19 Å", "O2": "1 Mg at 1.94 Å and 3 Cd at 2.17 Å"}, "shortest_distances_of_other_pairs_Å": {"Mg–Mg": 3.37, "Cd–Cd": 3.37, "Mg–Cd": 3.39}, "lowest_mixture_of_other_formulas": [{"formula": "CdO", "space_group": "Fm-3m", "share_of_atoms": 0.5, "formation_energy_eV_per_atom": -1.257, "structure_is_from": "the Materials Project"}, {"formula": "MgO", "space_group": "Fm-3m", "share_of_atoms": 0.5, "formation_energy_eV_per_atom": -2.973, "structure_is_from": "the Materials Project"}], "energy_above_that_mixture_meV_per_atom": 153}, "structure": {"cell": {"a": 3.37, "c": 17.02}, "sites": [["Mg", "3a", 0, 0, 0], ["Cd", "3a", 0, 0, 0.4965], ["O", "3a", 0, 0, 0.3676], ["O", "3a", 0, 0, 0.8858]], "relaxed_in": "r²SCAN", "before_relaxation": {"source": "a calculated one from the Alexandria database", "space_group": "R3m", "cell": {"a": 3.422, "c": 17.213}, "sites": [["Mg", "3a", 0, 0, 0], ["Cd", "3a", 0, 0, 0.4964], ["O", "3a", 0, 0, 0.367], ["O", "3a", 0, 0, 0.8856]]}}, "notes_on_the_results": {"notes": ["Through its 4 O, Mg shares corners with 6 Mg (Mg–O–Mg 112°) and 6 Cd. Through its 4 O, Cd shares corners with 6 Mg and 6 Cd (Cd–O–Cd 102°).", "Another structure of this formula, one from OQMD in space group R-3m, lies 95 meV per atom below the crystal. That structure has a formation energy of −2.056 eV per atom and 11.2 Å³ per atom, and is listed with 4 atoms in its primitive cell. On its own mesh of k-points, that structure's gap is 2.1 eV in r²SCAN.", "No moments survive from a start with parallel spins.", "The band gap is direct, at Γ."]}, "run_times": {"relaxation_and_ground_state": ["The learned potential PET-MAD, first guess at the structure, which DFT may not use (4 atoms): 15 s on 4 vCPUs (AMD EPYC).", "r²SCAN single point, 2 runs (4 atoms): 5 s (196 k-points, spin-polarised) and 8 s (864 k-points) on 4 vCPUs (AMD EPYC).", "r²SCAN relaxation (4 atoms, 196 k-points, 4 steps): 8 s on 4 vCPUs (AMD EPYC).", "r²SCAN single point with band energies, 2 runs (4 atoms, 196 k-points): 4 s (bands at 3 k-points) and 7 s (bands at 98 k-points) on 4 vCPUs (AMD EPYC).", "Together these used 3.1 vCPU-minutes."]}}